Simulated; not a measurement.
{"formula": "Na3Mn3CrS8", "space_group": "R-3m", "property": "electric field gradients and quadrupole couplings", "method": {"name": "r²SCAN", "program": "dft", "known_error": "In our tests on 74 crystals, none a known magnet or with a U, 83 quadrupole couplings lay typically 10% from the measured ones, but small ones can be far off, and in four salts with nearly degenerate d orbitals Fe's Mössbauer splittings were mostly 1.6 to 3 times too large."}, "notes": ["The gradients are for atoms at rest. Vzz is the tensor's principal value of largest size. A coupling is the size of eQVzz/h, for the isotope's tabulated quadrupole moment Q (Stone, IAEA, INDC(NDS)-0833, 2021). A site's number counts its element's sites in the structure's order.", "The gradients are those of the magnetic state, whose order, uneven filling of the orbitals or slight distortion can give a site a gradient or an asymmetry that the structure's symmetry forbids. Where it makes a site's atoms differ, the largest is given. An NQR line leaves out the hyperfine field of that order, which would split it.", "The remaining notes are on the crystal's structure and ground state.", "Without a U, r²SCAN can turn an insulating sulfide or selenide with moments into a metal, as r²SCAN did GaV₄S₈ in our tests, though most such metals had no gap in HSE06 either.", "r²SCAN can give a metal moments that are too large, or that the real one lacks, and can choose the wrong order."], "caution": "Some of these results are doubtful; see the notes after them.", "values": {"sites": {"Na": {"Vzz_1e21_V_per_m2": -0.65, "asymmetry": 0.02, "Vzz_axis": "at 32° to its shortest bond (to S)", "isotope": "23Na", "quadrupole_coupling_size_MHz": 1.64, "highest_NQR_line_MHz": 0.82}, "Mn": {"Vzz_1e21_V_per_m2": -0.82, "asymmetry": 0.92, "isotope": "55Mn", "quadrupole_coupling_size_MHz": 6.56, "highest_NQR_line_MHz": 1.76}, "Cr": {"Vzz_1e21_V_per_m2": 0.52, "asymmetry": 0.0, "isotope": "53Cr", "quadrupole_coupling_size_MHz": 1.88, "highest_NQR_line_MHz": 0.941}, "S1": {"Vzz_1e21_V_per_m2": -1.73, "asymmetry": 0.0, "isotope": "33S", "quadrupole_coupling_size_MHz": 2.91, "highest_NQR_line_MHz": 1.45}, "S2": {"Vzz_1e21_V_per_m2": -3.72, "asymmetry": 0.61, "isotope": "33S", "quadrupole_coupling_size_MHz": 6.24, "highest_NQR_line_MHz": 3.31}}}, "structure": {"cell": {"a": 7.051, "c": 19.925}, "sites": [["Na", "9d", 0.5, 0, 0.5], ["Mn", "9e", 0.5, 0, 0], ["Cr", "3a", 0, 0, 0], ["S", "6c", 0, 0, 0.2637], ["S", "18h", 0.1671, 0.8329, 0.0652]], "relaxed_in": "r²SCAN", "starting_structure": "a calculated one from the Alexandria database"}, "ground_state": {"method": "r²SCAN", "program": "dft", "energy_above_hull_meV_per_atom": 26, "magnetic_order": "ferromagnetic"}, "notes_on_the_results": {"notes": ["Among the atoms of Na, Vzz lies along 3 different directions.", "At Mn, Cr, S1 and S2, a coarser mesh of k-points may change the gradient by up to a quarter, or by 0.04 × 10²¹ V/m² where it is small.", "Where the asymmetry is near 1, Vzz's sign and axis say little."]}, "run_times": {"this_property": ["r²SCAN single point with electric field gradients, 2 runs (15 atoms, spin-polarised): 53 s (7×7×7 k-mesh) and 60 s (9×9×9 k-mesh) on 16 vCPUs (Intel Xeon)."]}}